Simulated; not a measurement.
{"series": "Capture at the levels of La_Hf–Ta_Hf in Hf₀.₅Zr₀.₅O₂ in hafnia's polar orthorhombic form, with Hf and Zr in alternate (001) planes", "what_changes": "the charge", "about": "These values are gathered from the members' own records, and the series may have further members that aren't given here. A pair of members is compared in the methods that have both. The methods disagree on it if two put it in opposite orders, each by more than any stated margin, and it's otherwise too close to tell if one is within that margin. Signs are counted likewise. A percentage is null where the mean size is within the margin. Agreement between methods doesn't show that they're right.", "quantities": [{"quantity": "the level above the valence band, in eV", "methods_and_checks": ["DFT, in supercells of 120 to 224 sites, with the screened hybrid HSE06, r²SCAN with 1/ε∞ of exact exchange (DD-r²SCAN), the middle-range hybrid HISS and plain r²SCAN. Each has its own band edges and its own curves, along the line between the two charges' minima. A small v is a vacancy. HSE06's levels passed their lab check, missing 55 measured ones, mostly in Si, Ge and GaN, by 0.13 eV on average (10% of the gap), while HISS's and r²SCAN's failed it. HSE06's differences within a host missed by 0.14 eV, nearly their own mean size, its only three in oxides were about 0.4 eV too shallow, and no gate oxide or silicon nitride was checked."], "members": [{"member": "(+2/+1)", "note": "Its own record has further notes. It's outside the gap in r²SCAN. The search for starts, in HSE06 or r²SCAN, met a state well under its own lowest La_Hf–Ta_Hf(+2), at this charge or another, in which the host had rearranged further or another defect had formed. That state wasn't taken as a start. The search for starts, in HSE06 or r²SCAN, met a state well under its own lowest La_Hf–Ta_Hf(+1), at this charge or another, in which the host had rearranged further or another defect had formed. That state wasn't taken as a start.", "HSE06": 0.48, "DD-r²SCAN": 0.85, "HISS": 0.92}, {"member": "(+1/0)", "note": "Its own record has further notes. The search for starts, in HSE06 or r²SCAN, met a state well under its own lowest La_Hf–Ta_Hf(+1), at this charge or another, in which the host had rearranged further or another defect had formed. That state wasn't taken as a start.", "HSE06": 0.62, "DD-r²SCAN": 0.98, "HISS": 1.04, "r²SCAN": 0.02}, {"member": "(0/-1)", "HSE06": 4.84, "DD-r²SCAN": 5.18, "HISS": 5.37, "r²SCAN": 4.1}, {"member": "(-1/-2)", "note": "Its own record has further notes.", "HSE06": 5.14, "DD-r²SCAN": 5.62, "HISS": 6.03, "r²SCAN": 4.25}, {"member": "(-2/-3)", "note": "Its own record has further notes.", "HSE06": 5.2, "DD-r²SCAN": 5.53, "HISS": 5.81, "r²SCAN": 4.43}]}, {"quantity": "the mean of the two charges' relaxation energies, in eV", "methods_and_checks": ["DFT, in supercells of 120 to 224 sites, with the screened hybrid HSE06, r²SCAN with 1/ε∞ of exact exchange (DD-r²SCAN), the middle-range hybrid HISS and plain r²SCAN. Each has its own band edges and its own curves, along the line between the two charges' minima. A small v is a vacancy. These missed their lab check: 20 in HSE06, mostly in GaN, were too large by 0.17 eV on average (53% of their mean), as an offset and not a factor, though changes within a host were good to 28%."], "members": [{"member": "(+2/+1)", "note": "Its own record has further notes. HSE06's, DD-r²SCAN's and r²SCAN's rest on an extended curve.", "HSE06": 1.27, "DD-r²SCAN": 1.38, "HISS": 1.51, "r²SCAN": 0.8}, {"member": "(+1/0)", "note": "Its own record has further notes. HSE06's, DD-r²SCAN's, HISS's and r²SCAN's rest on an extended curve.", "HSE06": 1.42, "DD-r²SCAN": 1.41, "HISS": 1.56}, {"member": "(0/-1)", "note": "r²SCAN's rests on an extended curve.", "HSE06": 0.89, "DD-r²SCAN": 0.94, "HISS": 1.01, "r²SCAN": 0.74}, {"member": "(-1/-2)", "note": "Its own record has further notes. r²SCAN's rests on an extended curve.", "HSE06": 1.24, "DD-r²SCAN": 1.32, "HISS": 1.41, "r²SCAN": 1.07}, {"member": "(-2/-3)", "note": "Its own record has further notes. r²SCAN's rests on an extended curve.", "HSE06": 0.76, "DD-r²SCAN": 0.81, "HISS": 0.82, "r²SCAN": 0.67}]}, {"quantity": "the classical barrier to capturing an electron, in eV, where the level is in the gap and the curves give one under 2.5", "methods_and_checks": ["DFT, in supercells of 120 to 224 sites, with the screened hybrid HSE06, r²SCAN with 1/ε∞ of exact exchange (DD-r²SCAN), the middle-range hybrid HISS and plain r²SCAN. Each has its own band edges and its own curves, along the line between the two charges' minima. A small v is a vacancy. These missed their lab check: half of 16 in HSE06 were 0.12 to 2.3 eV where the measured activation energy is under 0.09, so a high one doesn't show that the real capture is slow."], "members": [{"member": "(+2/+1)", "note": "Its own record has further notes. HSE06's, DD-r²SCAN's and HISS's rest on an extended curve."}, {"member": "(+1/0)", "note": "Its own record has further notes."}, {"member": "(0/-1)", "note": "DD-r²SCAN's, HISS's and r²SCAN's rest on an extended curve.", "HSE06": 0.0, "DD-r²SCAN": 0.02, "HISS": 0.0, "r²SCAN": 0.04}, {"member": "(-1/-2)", "note": "Its own record has further notes."}, {"member": "(-2/-3)", "note": "Its own record has further notes.", "HSE06": 0.04, "DD-r²SCAN": 0.0, "HISS": 0.0}]}, {"quantity": "the classical barrier to capturing a hole, in eV, where the level is in the gap and the curves give one under 2.5", "methods_and_checks": ["DFT, in supercells of 120 to 224 sites, with the screened hybrid HSE06, r²SCAN with 1/ε∞ of exact exchange (DD-r²SCAN), the middle-range hybrid HISS and plain r²SCAN. Each has its own band edges and its own curves, along the line between the two charges' minima. A small v is a vacancy. These missed their lab check: half of 16 in HSE06 were 0.12 to 2.3 eV where the measured activation energy is under 0.09, so a high one doesn't show that the real capture is slow."], "members": [{"member": "(+2/+1)", "note": "Its own record has further notes. DD-r²SCAN's rests on an extended curve.", "DD-r²SCAN": 0.03, "HISS": 0.04}, {"member": "(+1/0)", "note": "Its own record has further notes. HSE06's, DD-r²SCAN's, HISS's and r²SCAN's rest on an extended curve.", "HSE06": 0.09, "DD-r²SCAN": 0.01, "HISS": 0.03}, {"member": "(0/-1)", "note": "HSE06's is over 2.5."}, {"member": "(-1/-2)", "note": "Its own record has further notes. HSE06's is over 2.5."}, {"member": "(-2/-3)", "note": "Its own record has further notes. HSE06's is over 2.5."}]}]}